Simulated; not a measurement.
{"formula": "Rb4Hf5O12", "space_group": "P-3m1", "property": "band gap", "method": {"name": "HSE06, without phonons or spin–orbit coupling, but for the values that name the coupling", "program": "dft", "known_error": "In our tests on crystals other than halides to which it gave 4 to 6 eV, HSE06 missed 14 measured band gaps by 0.4 eV on average, nearly always too narrow, and 28 edges of absorption by as much, either way."}, "notes": ["The change that spin–orbit coupling makes to the gap is from HSE06 made self-consistent with it."], "values": {"band_gap_eV": 5.22, "gap_type": "direct", "valence_top_at": "Γ", "conduction_bottom_at": "Γ", "least_direct_gap_eV": 5.22, "band_gap_with_spin_orbit_eV": 5.21, "least_direct_gap_with_spin_orbit_eV": 5.21}, "structure": {"cell": {"a": 5.85, "c": 10.396}, "sites": [["Rb", "2c", 0, 0, 0.3324], ["Rb", "2d", "1/3", "2/3", 0.1207], ["Hf", "1a", 0, 0, 0], ["Hf", "2d", "1/3", "2/3", 0.4772], ["Hf", "2d", "1/3", "2/3", 0.7853], ["O", "6i", 0.1655, 0.8345, 0.8793], ["O", "6i", 0.49, 0.51, 0.6218]], "relaxed_in": "r²SCAN", "starting_structure": "a calculated one from the Open Quantum Materials Database"}, "ground_state": {"method": "r²SCAN", "program": "dft", "energy_above_hull_meV_per_atom": 0, "band_gap_eV": 4.23, "band_gap_with_spin_orbit_eV": 4.22, "magnetic_order": "none"}, "run_times": {"this_property": ["HSE06 single point with band energies (21 atoms, 36 k-points, bands at 3 k-points): 21 s on 16 vCPUs (AMD EPYC).", "HSE06 single point (21 atoms, 18 k-points): 8 s on 16 vCPUs (AMD EPYC).", "HSE06+SOC single point (21 atoms, 18 k-points): 2.3 min on 16 vCPUs (Intel Xeon).", "Together these used 45 vCPU-minutes."]}}